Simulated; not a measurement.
{"formula": "UNiAs2", "space_group": "P4/nmm", "property": "orbital make-up of the electronic states", "method": {"name": "r²SCAN, with Löwdin's projections of the states", "program": "our DFT code", "known_error": "In our tests on 61 crystals, our DFT code and VASP agreed within 0.05 eV on a centre and 1 point on a share nine times in ten, but another choice of orbitals often changes a share by 10 to 60% of itself, and typically moves a centre by 0.1 eV, or by 0.3 for an early metal's d and 0.7 for a metal's p."}, "notes": ["Our DFT code projects the states on free atoms' orbitals, made orthogonal by Löwdin's method, and our own script averages over energy, so counts and shares are approximate.", "A shell's centre is the mean energy of the middle 80% of its filled states, over all its element's atoms, and its marks are the means around their 10% and 90% points. Its count includes its share of the bonds, so a formally empty shell has one too.", "Energies are from the Fermi level, and states are counted down to −12 eV, or −17 for U 6d, As 4s and As 4p. A shell may have gaps between its marks, so its centre is a mean and needn't be a level. Weight in a distant band can pull a mark far out, and the centre too.", "In reality the 5f states of U are much changed by spin–orbit coupling and by correlation, which are left out, so their figures are only a rough guide.", "Densities of states are of both spins, and are converged to about 5%, except beside narrow peaks and in dips. Those at the Fermi level are averaged over about 0.1 eV, so beside a steep edge they take in its tail.", "The rest of the states lies in shells that aren't named, such as most elements' outer s, or in no orbital, as between the atoms. Most metals' empty p shells aren't projected on, so their neighbours' counts and shares take in part of that weight.", "The d shell of U is wide enough to take in part of the neighbours' states, so its weight in the filled states and at the Fermi level can be too high.", "The remaining notes are on the crystal's structure and ground state.", "A partly filled 5f shell has several states in r²SCAN, and a calculation can end in one that is up to 0.1 eV per atom above the lowest, with another gap and another ranking of the magnetic orders. In our tests, r²SCAN's volumes for metals with moments on uranium ran from 4% too small to 7% too large.", "DFT can miss strong correlation in the 5f bands of uranium, so the real states at the Fermi level may be quite different.", "r²SCAN can give a metal moments that are too large, or that the real one lacks, and can choose the wrong order."], "caution": "The crystal's structure or ground state is in some doubt; see the notes after the results.", "structure": {"origin_choice": 2, "cell": {"a": 3.963, "c": 9.308}, "sites": [["U", "2c", 0.25, 0.25, 0.2538], ["Ni", "2a", 0.75, 0.25, 0], ["As", "2b", 0.75, 0.25, 0.5], ["As", "2c", 0.25, 0.25, 0.8545]], "relaxed_in": "r²SCAN", "starting_structure": "a calculated one from the Materials Project"}, "values": {"filled_shells": {"U 6d": {"electrons_per_atom": 2.8, "centre_eV": null, "lower_mark_eV": null, "upper_mark_eV": -0.6}, "U 5f": {"electrons_per_atom": 3.0, "centre_eV": -0.73, "lower_mark_eV": -2.7, "upper_mark_eV": -0.2}, "Ni 3d": {"electrons_per_atom": 8.9, "centre_eV": -1.91, "lower_mark_eV": -3.8, "upper_mark_eV": -0.5}, "As 4s": {"electrons_per_atom": 1.5, "centre_eV": -11.22, "lower_mark_eV": -12.5, "upper_mark_eV": -6.7}, "As 4p": {"electrons_per_atom": 3.4, "centre_eV": -3.56, "lower_mark_eV": -5.9, "upper_mark_eV": -1.1}}, "states_at_the_fermi_level_per_eV_per_atom": 0.58, "mean_states_per_eV_per_atom_in_ranges_from_the_fermi_level": {"−1.5 to 0 eV": 1.12, "−0.3 to 0 eV": 1.06, "0 to 0.3 eV": 0.64, "0 to 1.5 eV": 0.94}, "shares_at_the_fermi_level_percent": {"U 5f": 49, "Ni 3d": 23, "As 4p": 15, "U 6d": 10, "As 4s": 1, "the rest": 2}, "states_at_the_fermi_level_per_eV_per_atom_of_its_element": {"U 6d": 0.23, "U 5f": 1.13, "Ni 3d": 0.53, "As 4s": 0.01, "As 4p": 0.18}}, "ground_state": {"method": "r²SCAN", "program": "our DFT code", "energy_above_hull_meV_per_atom": 20, "magnetic_order": "antiferromagnetic"}, "notes_on_the_results": {"notes": ["Part of U 6d lies far down, among the s bands, which pull its lower mark down to −11.0 eV, and can pull its centre too, which comes out at −3.78 eV, so neither is given as a value.", "Within 1.5 eV of the Fermi level the density of states, per eV and atom and averaged over about 0.1 eV, is highest (2.21) at −0.45 eV. It stays above half of that from −0.62 to −0.18 eV. Within 1.5 eV of the Fermi level it is lowest (0.40) at +0.40 eV.", "The remaining notes are on the crystal's structure and ground state.", "The ground state's moments on uranium are the spins alone, without the orbital moments that spin–orbit coupling brings. The real moments on uranium, and their order, may be quite different, and in many such metals they vanish.", "A distortion to a lower symmetry strains the crystal by up to 0.5%, which is averaged out in the structure that is given."]}, "run_times": {"this_property": ["Our DFT code, r²SCAN single point with density of states (16 atoms, 196 k-points, 1,008-point k-mesh for the density of states, spin-polarised): 4.5 min on 16 vCPUs (AMD EPYC)."]}}